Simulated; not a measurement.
{"formula": "PdSO4", "space_group": "C2/c", "property": "orbital make-up of the electronic states", "method": {"name": "r²SCAN, with Löwdin's projections of the states", "program": "our DFT code", "known_error": "In our tests on 61 crystals, our DFT code and VASP agreed within 0.05 eV on a centre and 1 point on a share nine times in ten, but another choice of orbitals often changes a share by 10 to 60% of itself, and typically moves a centre by 0.1 eV, or by 0.3 for an early metal's d and 0.7 for a metal's p."}, "notes": ["Our DFT code projects the states on free atoms' orbitals, made orthogonal by Löwdin's method, and our own script averages over energy, so counts and shares are approximate.", "A shell's centre is the mean energy of the middle 80% of its filled states, over all its element's atoms, and its marks are the means around their 10% and 90% points. Its count includes its share of the bonds, so a formally empty shell has one too.", "What a shell has below the lowest energy that is counted, as in the 2s bands of N, O and F, is left out, so its count can be short.", "Energies are from the valence-band top, and states are counted down to −12 eV. A shell may have gaps between its marks, so its centre is a mean and needn't be a level. Weight in a distant band can pull a mark far out, and the centre too.", "The shares of the highest filled and the lowest empty state are means over any states that are degenerate with them. Those within 0.3 eV can differ, since a flatter band nearby can outweigh that state.", "The rest of the states lies in shells that aren't named, such as most elements' outer s, or in no orbital, as between the atoms. Most metals' empty p shells aren't projected on, so their neighbours' counts and shares take in part of that weight.", "The remaining notes are on the crystal's structure and ground state.", "In our tests on compounds of Rh, Ir, Pd, Pt or Au with oxygen or a halogen, the gap in r²SCAN was typically 30 to 50% narrower than HSE06's, which may itself be too wide."], "caution": "The crystal's structure or ground state is in some doubt; see the notes after the results.", "values": {"filled_shells": {"Pd 4d": {"electrons_per_atom": 8.6, "centre_eV": -1.43, "lower_mark_eV": -5.6, "upper_mark_eV": -0.3}, "S 3p": {"electrons_per_atom": 1.2, "centre_eV": -7.76, "lower_mark_eV": -8.6, "upper_mark_eV": -3.9}, "O 2p": {"electrons_per_atom": 4.8, "centre_eV": -4.64, "lower_mark_eV": -8.6, "upper_mark_eV": -1.7}}, "shares_within_0.3_eV_of_the_valence_band_top_percent": {"Pd 4d": 72, "O 2p": 21, "the rest": 7}, "shares_within_0.3_eV_of_the_conduction_band_bottom_percent": {"Pd 4d": 59, "O 2p": 29, "S 3p": 3, "the rest": 10}, "shares_of_the_highest_filled_state_percent": {"Pd 4d": 67, "O 2p": 27, "the rest": 6}, "shares_of_the_lowest_empty_state_percent": {"Pd 4d": 60, "O 2p": 25, "S 3p": 5, "the rest": 10}}, "structure": {"cell": {"a": 7.476, "b": 6.01, "c": 7.693, "beta": 99.64}, "sites": [["Pd", "4c", 0.25, 0.25, 0], ["S", "4e", 0, 0.078, 0.25], ["O", "8f", 0.0135, 0.2176, 0.0933], ["O", "8f", 0.1681, 0.0578, 0.7856]], "relaxed_in": "r²SCAN", "starting_structure": "a calculated one from the Materials Project"}, "ground_state": {"method": "r²SCAN", "program": "our DFT code", "energy_above_hull_meV_per_atom": 9, "magnetic_order": "none"}, "notes_on_the_results": {"notes": ["The remaining notes are on the crystal's structure and ground state.", "The crystal lies 9 meV per atom above another structure of this formula, one from OQMD in space group P4_2/m."]}, "run_times": {"this_property": ["Our DFT code, r²SCAN single point with density of states (12 atoms, 144 k-points, 1,152-point k-mesh for the density of states): 25 s on 16 vCPUs (Intel Xeon)."]}}